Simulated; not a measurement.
{"formula": "Cr2CoRh", "space_group": "Pmmm", "property": "magnetic ground state among collinear orders", "method": {"name": "r²SCAN", "program": "dft", "known_error": "On metals of V to Ni other than oxides and halides in our tests, it told rightly whether a magnet has a net moment or is an antiferromagnet in 82 of 96, made strong magnets' net moments 14% too large on average, and gave moments to 13 of 22 that have no magnetic order. Its competing phases and elements may have used any of our builds. Put on one zero, their energies agreed within 0.13 meV per atom in nine of ten, but about one magnetic run in fifty ended in another state."}, "notes": ["The moments are spins alone, and a site's is that within a sphere whose radius is about 0.4 of its atom's shortest bond.", "r²SCAN puts the magnetic metals Cr, Fe and Co too low in energy beside many of their compounds, so one that has been made can seem unstable, most of all where that element is among its competing phases.", "Plain r²SCAN's moments in the antiferromagnetic metals that we tested were about right where the measured ones are large, but 1 to 2 μB too high where those are about 2 μB or less. Plain r²SCAN also gives moments, small or large, to many metals that have no magnetic order.", "r²SCAN's large moments on Cr made several metals' volumes over 5% too large in our tests."], "caution": "Some of these results are doubtful; see the notes after them.", "values": {"magnetic_order": "antiferromagnetic", "kind_of_order_is_decided_in_this_method": true, "net_moment_μB_per_formula_unit": 0.0, "site_moments_μB": {"Cr": [2.75, -2.75], "Co": [1.61, -1.61], "Rh": [0.06, -0.06]}, "list_of_orders": [{"order": "the ground state's order (spins opposed in all of the Cr–Cr pairs at 2.57 Å, half of the Co–Cr pairs at 2.58 Å, all of the Cr–Cr pairs at 2.72 Å, all at 2.80 Å and none at 3.54 Å)", "energy_meV_per_magnetic_atom": -235}, {"order": "spins opposed in all of the Cr–Cr pairs at 2.57 Å, half of the Co–Cr pairs at 2.58 Å, all of the Cr–Cr pairs at 2.72 Å, none at 2.80 Å and none at 3.54 Å", "energy_meV_per_magnetic_atom": -213}, {"order": "spins opposed in all of the Cr–Cr pairs at 2.57 Å, half of the Co–Cr pairs at 2.58 Å, all of the Cr–Cr pairs at 2.72 Å, all at 2.80 Å and all at 3.54 Å", "energy_meV_per_magnetic_atom": -136}, {"order": "parallel spins (1.1 μB on Co)", "energy_meV_per_magnetic_atom": 0}, {"order": "Co opposed to Cr (spins opposed in none of the Cr–Cr pairs at 2.57 Å, all of the Co–Cr pairs at 2.58 Å, none of the Cr–Cr pairs at 2.72 Å, none at 2.80 Å and none at 3.54 Å) (1.0 μB on Co)", "energy_meV_per_magnetic_atom": 1.6}]}, "structure": {"cell": {"a": 2.718, "b": 3.544, "c": 5.371}, "sites": [["Cr", "2q", 0, 0, 0.2393], ["Co", "1f", 0.5, 0.5, 0], ["Rh", "1h", 0.5, 0.5, 0.5]], "relaxed_in": "r²SCAN", "starting_structure": "a calculated one from the Alexandria database"}, "ground_state": {"method": "r²SCAN", "program": "dft", "energy_above_hull_meV_per_atom": 122}, "notes_on_the_results": {"notes": ["By their coarse meshes of k-points, the list's energies can be several meV off.", "Spins are opposed in all of the Cr–Cr pairs at 2.57 Å and in half of the Co–Cr pairs at 2.58 Å. The spins form alternating (102) layers, 1.9 Å apart.", "This is the lowest state found from 37 collinear starts. The list's distances and energies, per Cr or Co atom, are from rougher runs with fewer k-points, on one structure close to the final one. With the two compared states relaxed and with the full k-points, this state lies 51 meV per Cr or Co atom below parallel spins. The list leaves out further states, from −130 up.", "In its magnetic order, a distortion strains the crystal by up to 1.3% and shifts atoms by up to 0.03 Å, which is averaged out in the structure that is given."]}}